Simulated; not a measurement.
{"formula": "MgAuZn", "space_group": "I4mm", "property": "plasma frequency and Fermi velocity", "method": {"name": "r²SCAN", "program": "The DFT code and BoltzTraP2 26.3.1", "known_error": "In our tests on 28 metals, its plasma frequencies missed the measured ones by 13% in the median and were mostly too high, most of all in the magnets Fe and FeSn, at 1.7 and 2.6 times the measured."}, "notes": ["BoltzTraP2 interpolated the bands from 338 irreducible k-points. The sums over the Fermi surface are at 300 K, without spin–orbit coupling. The plasma frequency is Drude's, unscreened. All electrons are taken to have one mean free path λ, which isn't calculated. Correlations that make electrons heavier are left out."], "caution": "The crystal's structure or ground state is in some doubt; see the notes after the results.", "structure": {"cell": {"a": 3.397, "c": 8.595}, "sites": [["Mg", "2a", 0, 0, 0], ["Au", "2a", 0, 0, 0.3334], ["Zn", "2a", 0, 0, 0.6725]], "relaxed_in": "r²SCAN", "starting_structure": "a calculated one from the Alexandria database"}, "values": {"plasma_frequency_eV": 7.73, "rms_fermi_velocity_1e5_m_per_s": 12.2, "resistivity_times_mean_free_path_1e-16_ohm_m2": 10.2, "lowest_plasma_frequency_eV": 7.6, "highest_plasma_frequency_eV": 7.8, "resistivity_times_mean_free_path_along_best_axis_1e-16_ohm_m2": 10.1, "resistivity_times_mean_free_path_along_worst_axis_1e-16_ohm_m2": 10.4}, "ground_state": {"method": "r²SCAN", "program": "dft", "energy_above_hull_meV_per_atom": 50, "magnetic_order": "none"}, "notes_on_the_results": {"notes": ["The plasma frequency is 7.80 eV in the ab plane and 7.60 along c, with a root mean square of 7.73. On their own k-mesh, these sums have 0.26 states per eV and atom at the Fermi level.", "The resistivity times λ is 10.1 × 10⁻¹⁶ Ω m² in the ab plane and 10.4 along c, with a harmonic mean of 10.2.", "The remaining notes are on the crystal's structure and ground state.", "The crystal lies 50 meV per atom above another structure of this formula, one from Alexandria in space group Cmcm."]}, "run_times": {"this_property": ["r²SCAN single point with band energies, 3 runs (3 atoms, 864 k-points): from 14 s (bands at 153 k-points) to 19 s (bands at 338 k-points) on 4 vCPUs (Intel Xeon), summing to 50 s.", "BoltzTraP2, band interpolation and Boltzmann transport, 2 runs (3 atoms, 2 bands): 6 s (153 irreducible k-points) and 11 s (338 irreducible k-points) on 4 vCPUs (Intel Xeon).", "Together these used 4.5 vCPU-minutes."]}}